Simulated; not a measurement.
{"formula": "Hf6Co2Pt", "space_group": "Immm", "property": "orbital make-up of the electronic states", "method": {"name": "r²SCAN, with Löwdin's projections of the states", "program": "our DFT code", "known_error": "In our tests on 61 crystals, our DFT code and VASP agreed within 0.05 eV on a centre and 1 point on a share nine times in ten, but another choice of orbitals often changes a share by 10 to 60% of itself, and typically moves a centre by 0.1 eV, or by 0.3 for an early metal's d and 0.7 for a metal's p."}, "notes": ["Our DFT code projects the states on free atoms' orbitals, made orthogonal by Löwdin's method, and our own script averages over energy, so counts and shares are approximate.", "A shell's centre is the mean energy of the middle 80% of its filled states, over all its element's atoms, and its marks are the means around their 10% and 90% points. Its count includes its share of the bonds, so a formally empty shell has one too.", "Energies are from the Fermi level, and states are counted down to −12 eV, or −17 for Hf 5d. A shell may have gaps between its marks, so its centre is a mean and needn't be a level. Weight in a distant band can pull a mark far out, and the centre too.", "Densities of states are of both spins, and are converged to about 5%, except beside narrow peaks and in dips. Those at the Fermi level are averaged over about 0.1 eV, so beside a steep edge they take in its tail.", "The rest of the states lies in shells that aren't named, such as most elements' outer s, or in no orbital, as between the atoms. Most metals' empty p shells aren't projected on, so their neighbours' counts and shares take in part of that weight.", "These states are calculated without spin–orbit coupling, which would split Hf 5d and Pt 5d.", "The remaining notes are on the crystal's structure and ground state.", "r²SCAN puts the magnetic metals Cr, Fe and Co too low in energy beside many of their compounds, so one that has been made can seem unstable, most of all where that element is among its competing phases."], "structure": {"cell": {"a": 8.318, "b": 8.468, "c": 9.501}, "sites": [["Hf", "8l", 0, 0.3031, 0.2318], ["Hf", "8m", 0.1942, 0, 0.1681], ["Hf", "8n", 0.3017, 0.3129, 0], ["Co", "4g", 0, 0.1597, 0], ["Co", "4i", 0, 0, 0.3678], ["Pt", "2b", 0, 0.5, 0.5], ["Pt", "2d", 0.5, 0, 0.5]], "relaxed_in": "r²SCAN", "starting_structure": "a calculated one from the Alexandria database"}, "values": {"filled_shells": {"Hf 5d": {"electrons_per_atom": 3.0, "centre_eV": -2.16, "lower_mark_eV": -4.6, "upper_mark_eV": -0.4}, "Co 3d": {"electrons_per_atom": 7.9, "centre_eV": -2.21, "lower_mark_eV": -3.3, "upper_mark_eV": -1.1}, "Pt 5d": {"electrons_per_atom": 8.8, "centre_eV": -4.18, "lower_mark_eV": -5.0, "upper_mark_eV": -2.5}}, "states_at_the_fermi_level_per_eV_per_atom": 0.63, "mean_states_per_eV_per_atom_in_ranges_from_the_fermi_level": {"−1.5 to 0 eV": 0.91, "−0.3 to 0 eV": 0.65, "0 to 0.3 eV": 0.86, "0 to 1.5 eV": 1.05}, "shares_at_the_fermi_level_percent": {"Hf 5d": 70, "Co 3d": 11, "Pt 5d": 3, "the rest": 15}, "states_at_the_fermi_level_per_eV_per_atom_of_its_element": {"Hf 5d": 0.67, "Co 3d": 0.32, "Pt 5d": 0.18}}, "ground_state": {"method": "r²SCAN", "program": "our DFT code", "energy_above_hull_meV_per_atom": 55, "magnetic_order": "none"}, "notes_on_the_results": {"notes": ["Within 1.5 eV of the Fermi level the density of states, per eV and atom and averaged over about 0.1 eV, is highest (1.39) at +1.45 eV. Within 1.5 eV of the Fermi level it is lowest (0.57) at −0.05 eV."]}, "run_times": {"this_property": ["Our DFT code, r²SCAN single point with density of states (18 atoms, 6×6×6 k-mesh, 11×11×11 k-mesh for the density of states): 74 s on 16 vCPUs (AMD EPYC)."]}}